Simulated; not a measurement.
{"formula": "UNiZn", "space_group": "P-62m", "property": "Bader charges", "method": {"name": "r²SCAN, with Bader's analysis of the density", "program": "our DFT code", "known_error": "In our tests on over 100 crystals, our DFT code's and VASP's mean charges of an element differed by 0.01 e in the median, and by about 0.3 e at most, in perchlorates, where our DFT code's match a calculation with all the electrons."}, "notes": ["Sites are numbered by element in the order of the structure's list, and are given only where an element's atoms differ by 0.05 e or more.", "A Bader charge is not an oxidation state: in a salt it's usually smaller, and in an alloy it also counts how the atoms share the space.", "Our own script averages the atoms' charges, and gives any maximum of the density on a bond between two like atoms of a non-metal or metalloid to those atoms.", "Electrons between the atoms, as in an electride, count as an atom's unless the density has a maximum there.", "The values leave out spin–orbit coupling.", "The remaining notes are on the crystal's structure and ground state.", "A partly filled 5f shell has several states in r²SCAN, and a calculation can end in one that is up to 0.1 eV per atom above the lowest, with another gap and another ranking of the magnetic orders. In our tests, r²SCAN's volumes for metals with moments on uranium ran from 4% too small to 7% too large.", "DFT can miss strong correlation in the 5f bands of uranium, so the real states at the Fermi level may be quite different.", "r²SCAN can give a metal moments that are too large, or that the real one lacks, and can choose the wrong order."], "caution": "The crystal's structure or ground state is in some doubt; see the notes after the results.", "values": {"mean_charges_e": {"U": 1.14, "Ni": -0.91, "Zn": -0.23}, "charges_of_unlike_sites_e": {"Ni1": -0.77, "Ni2": -0.98}, "mean_basin_volumes_Å3": {"U": 20.8, "Ni": 15.4, "Zn": 14.4}}, "structure": {"cell": {"a": 6.563, "c": 4.076}, "sites": [["U", "3f", 0.4263, 0, 0], ["Ni", "1a", 0, 0, 0], ["Ni", "2d", "1/3", "2/3", 0.5], ["Zn", "3g", 0.7719, 0, 0.5]], "relaxed_in": "r²SCAN", "starting_structure": "a calculated one from the Open Quantum Materials Database"}, "ground_state": {"method": "r²SCAN", "program": "our DFT code", "energy_above_hull_meV_per_atom": 46, "magnetic_order": "antiferromagnetic"}, "notes_on_the_results": {"notes": ["The remaining notes are on the crystal's structure and ground state.", "The ground state's moments on uranium are the spins alone, without the orbital moments that spin–orbit coupling brings. The real moments on uranium, and their order, may be quite different, and in many such metals they vanish.", "In its magnetic order, a distortion shifts atoms by up to 0.01 Å, which is averaged out in the structure that is given.", "Spin–orbit coupling takes the ground state's density of states at the Fermi level from 0.63 to 0.76 per eV per atom."]}, "run_times": {"this_property": ["Our DFT code, r²SCAN single point with Bader charges (18 atoms, 384 k-points, spin-polarised): 13 min on 16 vCPUs (AMD EPYC)."]}}